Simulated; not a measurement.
{"material": "amorphous La₀.₇Mg₀.₃O₁.₃₅ on GaN", "family": "amorphous insulators on GaN and silicon carbide", "design": {"channel": "GaN", "host": "La", "guest": "Mg", "share": 0.3, "nitrogen": 0}, "what": "one cell of amorphous La₀.₇Mg₀.₃O₁.₃₅", "formula": "La30Mg13O58", "method": "Quenched from the melt with the learned potential PET-MAD, which also gave the vibrations, and relaxed with its cell in r²SCAN (our DFT code). The gap with vibrations is from one snapshot, so its difference from the gap at rest is noisy. A gap is at Γ. It passes over one filled level for every 20 anions, and up to as many empty ones that are spread over fewer than ten atoms. The optical permittivity is from r²SCAN in VASP.", "check_against_measurements": {"summary": "Barriers for holes were compared with 18 photoemission values from three groups, mostly of simple oxides on GaN. A change of insulator within one group's values was 0.63 eV off, against 1.03 eV for predicting no change, but among the metal oxides alone it was hardly better than predicting no change. Barriers for electrons failed the same check (1.6 eV off, no better than no change), and oxynitrides, the interface's own dipole and the other properties are unchecked.", "properties": {"barrier for holes": {"bar": "missed, with an error in a change of 0.63 eV, where 0.5 was allowed and predicting no change gives 1.03", "least_change_taken_as_resolved": "0.65 eV"}}, "failed": {"barrier for electrons": "an error in a change of 1.63 eV, against a bar of 0.50 and 1.60 for predicting no change"}}, "known_limit": "Against 12 measured cases on GaN and SiC, ten of this method's conduction edges were within about 0.8 eV, as often high as low. MgO's was about 3 eV too low, and that of an oxide of Al and Ti 1.5 eV too high. So a change in the barrier for electrons between insulators was no better than predicting none.", "caveats": ["By our own rule, a cell is partly crystallised if its cations' strongest Bragg peak is over half a perfect crystal's. Glassy ones have 0.15 to 0.4 of it, and some lie between.", "The hybrid's gaps of these glasses can miss those of real films by about 2 eV either way. Silica's is 9.9 eV against a measured 8.9 (Afanas'ev and Stesmans, 2000), and MgO's barriers on GaN are 2.3 eV for holes and 0.1 for electrons, against a measured 1.2 and 2.8 (Supardan and colleagues, 2019)."], "quench_ps": 13.8, "partly_crystallised": false, "density_g_cm3": 5.387, "optical_permittivity_zz": 3.885, "gap_ev": {"r2scan": 3.77, "hse06": 4.737, "dielectric_dependent_pbe0": 5.532, "dielectric_dependent_pbe0_with_vibrations": 5.387}, "cations": {"La": {"anions_around": 6.2, "median_bond_angstrom": 2.449}, "Mg": {"anions_around": 4.077, "median_bond_angstrom": 1.976}}, "largest_force_left_ev_angstrom": 0.021, "structure_from_learned_potential": {"lattice_angstrom": [[11.787, 0.0, 0.0], [0.0, 11.787, 0.0], [0.0, 0.0, 11.787]], "sites_fractional": [["La", 0.3179, 0.8662, 0.65], ["La", 0.5178, 0.8362, 0.4036], ["La", 0.0423, 0.3932, 0.644], ["O", 0.998, 0.8471, 0.9174], ["La", 0.7823, 0.9159, 0.9383], ["O", 0.1927, 0.1382, 0.2874], ["O", 0.3504, 0.6211, 0.1174], ["La", 0.7059, 0.8634, 0.6554], ["O", 0.7992, 0.7662, 0.0926], ["Mg", 0.8085, 0.316, 0.4194], ["O", 0.8465, 0.2335, 0.8578], ["La", 0.5258, 0.7318, 0.1042], ["Mg", 0.7214, 0.3838, 0.6841], ["O", 0.1689, 0.9065, 0.095], ["O", 0.0725, 0.6446, 0.0347], ["La", 0.2159, 0.9407, 0.3418], ["O", 0.8091, 0.5267, 0.7376], ["La", 0.8679, 0.1439, 0.675], ["La", 0.9924, 0.8027, 0.1352], ["La", 0.8804, 0.9674, 0.419], ["Mg", 0.2936, 0.6042, 0.7318], ["Mg", 0.0614, 0.9936, 0.9936], ["O", 0.953, 0.6405, 0.2588], ["O", 0.4191, 0.2787, 0.232], ["O", 0.4129, 0.3745, 0.4834], ["O", 0.4244, 0.1749, 0.6354], ["O", 0.4327, 0.6585, 0.669], ["Mg", 0.5059, 0.0527, 0.7221], ["La", 0.6574, 0.2255, 0.894], ["O", 0.6867, 0.2103, 0.0875], ["Mg", 0.3307, 0.9238, 0.1085], ["La", 0.5533, 0.419, 0.3367], ["La", 0.2544, 0.2151, 0.1153], ["O", 0.8872, 0.4851, 0.0406], ["Mg", 0.0667, 0.2434, 0.332], ["O", 0.851, 0.3425, 0.579], ["La", 0.4471, 0.3592, 0.6905], ["La", 0.597, 0.1344, 0.506], ["O", 0.2489, 0.4563, 0.6722], ["La", 0.9183, 0.6023, 0.8929], ["O", 0.0882, 0.2067, 0.6916], ["O", 0.2067, 0.3938, 0.0425], ["La", 0.012, 0.8552, 0.717], ["O", 0.553, 0.6094, 0.9609], ["O", 0.5246, 0.9393, 0.5975], ["O", 0.74, 0.0162, 0.2743], ["O", 0.6423, 0.7182, 0.5361], ["Mg", 0.2215, 0.4243, 0.8728], ["La", 0.0867, 0.5025, 0.1669], ["O", 0.0527, 0.4436, 0.8436], ["O", 0.2515, 0.0364, 0.5078], ["O", 0.5962, 0.4039, 0.8261], ["Mg", 0.5192, 0.6076, 0.54], ["Mg", 0.7164, 0.8804, 0.1875], ["La", 0.8028, 0.5817, 0.5355], ["O", 0.6615, 0.2507, 0.3612], ["O", 0.1241, 0.1455, 0.9659], ["La", 0.0518, 0.7041, 0.4271], ["La", 0.236, 0.7259, 0.9564], ["O", 0.7521, 0.7502, 0.8238], ["O", 0.9146, 0.1878, 0.3737], ["O", 0.2289, 0.7915, 0.4768], ["O", 0.6146, 0.0288, 0.8479], ["O", 0.3833, 0.9907, 0.8075], ["O", 0.3729, 0.8336, 0.2504], ["O", 0.5803, 0.5173, 0.174], ["O", 0.0218, 0.2964, 0.1759], ["La", 0.3285, 0.2012, 0.4288], ["O", 0.0139, 0.5517, 0.5363], ["La", 0.9893, 0.3049, 0.9677], ["La", 0.4329, 0.4683, 0.0255], ["O", 0.9143, 0.0067, 0.0774], ["La", 0.5493, 0.1147, 0.1957], ["O", 0.6608, 0.223, 0.6818], ["La", 0.2519, 0.1352, 0.8103], ["O", 0.3173, 0.5571, 0.8862], ["O", 0.162, 0.331, 0.4401], ["O", 0.1631, 0.9735, 0.7222], ["La", 0.7736, 0.579, 0.1907], ["O", 0.3985, 0.8328, 0.9919], ["O", 0.4742, 0.0448, 0.3677], ["La", 0.847, 0.1592, 0.1854], ["O", 0.7476, 0.0277, 0.5496], ["O", 0.1959, 0.7355, 0.7534], ["O", 0.6148, 0.482, 0.5933], ["O", 0.3961, 0.0714, 0.0657], ["Mg", 0.4858, 0.9697, 0.9464], ["O", 0.6075, 0.9295, 0.072], ["O", 0.3453, 0.3053, 0.8628], ["La", 0.6131, 0.6052, 0.7871], ["O", 0.1883, 0.5914, 0.3145], ["O", 0.7629, 0.4741, 0.3643], ["La", 0.2625, 0.4986, 0.4736], ["O", 0.8522, 0.968, 0.7626], ["O", 0.433, 0.6159, 0.3976], ["O", 0.0307, 0.878, 0.3213], ["Mg", 0.1247, 0.0774, 0.5973], ["O", 0.6398, 0.7681, 0.2771], ["O", 0.8848, 0.7842, 0.5467], ["Mg", 0.3288, 0.6693, 0.2748], ["O", 0.9847, 0.0119, 0.5696]]}, "structure_after_r2scan": {"lattice_angstrom": [[11.818, 0.35, -0.328], [0.35, 11.842, -0.196], [-0.328, -0.196, 11.942]], "sites_fractional": [["La", 0.3191, 0.8587, 0.6533], ["La", 0.5238, 0.8504, 0.4053], ["La", 0.0551, 0.3888, 0.6306], ["O", 0.0233, 0.8369, 0.9141], ["La", 0.7695, 0.9153, 0.9332], ["O", 0.1972, 0.1291, 0.287], ["O", 0.3559, 0.6286, 0.1128], ["La", 0.7231, 0.8577, 0.6422], ["O", 0.799, 0.7663, 0.0838], ["Mg", 0.8119, 0.3149, 0.4106], ["O", 0.8513, 0.2093, 0.8962], ["La", 0.5191, 0.7411, 0.1067], ["Mg", 0.733, 0.3849, 0.6678], ["O", 0.1624, 0.9023, 0.1141], ["O", 0.0725, 0.6405, 0.0371], ["La", 0.1997, 0.9322, 0.3478], ["O", 0.8011, 0.5193, 0.7441], ["La", 0.8764, 0.1381, 0.6959], ["La", 0.9879, 0.8006, 0.1356], ["La", 0.8788, 0.0058, 0.4088], ["Mg", 0.2946, 0.6048, 0.7312], ["Mg", 0.0617, 0.9861, 0.9982], ["O", 0.9451, 0.6385, 0.2561], ["O", 0.42, 0.2816, 0.2343], ["O", 0.4149, 0.361, 0.4833], ["O", 0.4393, 0.1738, 0.6412], ["O", 0.432, 0.6547, 0.6702], ["Mg", 0.5036, 0.0405, 0.7233], ["La", 0.6569, 0.2316, 0.8934], ["O", 0.6762, 0.2179, 0.0888], ["Mg", 0.3214, 0.9333, 0.1205], ["La", 0.5494, 0.42, 0.3365], ["La", 0.2532, 0.2207, 0.1259], ["O", 0.8901, 0.4873, 0.0355], ["Mg", 0.0697, 0.2431, 0.3228], ["O", 0.86, 0.3406, 0.5708], ["La", 0.4333, 0.3601, 0.6962], ["La", 0.6011, 0.1526, 0.5204], ["O", 0.2505, 0.4657, 0.6539], ["La", 0.9156, 0.603, 0.891], ["O", 0.0851, 0.2054, 0.703], ["O", 0.1965, 0.3892, 0.0371], ["La", 0.0246, 0.8522, 0.7186], ["O", 0.5658, 0.6201, 0.9663], ["O", 0.5296, 0.9311, 0.5989], ["O", 0.7513, 0.0274, 0.2488], ["O", 0.6403, 0.7116, 0.5298], ["Mg", 0.2175, 0.4292, 0.8809], ["La", 0.0814, 0.5039, 0.1666], ["O", 0.052, 0.4483, 0.832], ["O", 0.2516, 0.0354, 0.511], ["O", 0.565, 0.4114, 0.8459], ["Mg", 0.5175, 0.6092, 0.5394], ["Mg", 0.7178, 0.8814, 0.1821], ["La", 0.8024, 0.5744, 0.5312], ["O", 0.6613, 0.2507, 0.3737], ["O", 0.1234, 0.1342, 0.9742], ["La", 0.0375, 0.7046, 0.4289], ["La", 0.2279, 0.7279, 0.9613], ["O", 0.7454, 0.753, 0.8156], ["O", 0.9195, 0.1923, 0.3503], ["O", 0.2089, 0.7925, 0.4884], ["O", 0.6089, 0.0409, 0.8574], ["O", 0.3877, 0.984, 0.8061], ["O", 0.3675, 0.8354, 0.2636], ["O", 0.5814, 0.5138, 0.1744], ["O", 0.0309, 0.2972, 0.1681], ["La", 0.3305, 0.1893, 0.4328], ["O", 0.008, 0.5444, 0.5242], ["La", 0.0005, 0.3109, 0.9604], ["La", 0.4524, 0.474, 0.0164], ["O", 0.9125, 0.9943, 0.0666], ["La", 0.5566, 0.1211, 0.1997], ["O", 0.6869, 0.234, 0.6943], ["La", 0.2498, 0.1278, 0.8291], ["O", 0.3157, 0.5548, 0.8832], ["O", 0.1627, 0.3269, 0.4371], ["O", 0.1676, 0.974, 0.7247], ["La", 0.7689, 0.577, 0.1844], ["O", 0.3833, 0.8429, 0.9989], ["O", 0.4926, 0.0513, 0.3716], ["La", 0.8542, 0.1608, 0.154], ["O", 0.7498, 0.0305, 0.5479], ["O", 0.2014, 0.7402, 0.7543], ["O", 0.6142, 0.4792, 0.5899], ["O", 0.3865, 0.0746, 0.0701], ["Mg", 0.477, 0.9726, 0.9538], ["O", 0.6013, 0.9299, 0.0691], ["O", 0.3304, 0.3023, 0.8489], ["La", 0.6112, 0.6045, 0.789], ["O", 0.1875, 0.6004, 0.3081], ["O", 0.763, 0.4728, 0.3583], ["La", 0.2648, 0.4948, 0.4622], ["O", 0.855, 0.9644, 0.767], ["O", 0.4297, 0.5985, 0.3954], ["O", 0.0129, 0.8782, 0.3238], ["Mg", 0.1264, 0.0756, 0.6028], ["O", 0.6441, 0.7813, 0.2751], ["O", 0.8886, 0.7679, 0.5599], ["Mg", 0.3299, 0.6661, 0.2708], ["O", 0.9849, 0.0159, 0.5713]]}, "run_times": ["r²SCAN and HSE06 on the channel's crystal in our DFT code (4 atoms): 11 s on 16 vCPUs (Intel Xeon).", "melt, quench and vibrations of the glass with PET-MAD, 6 runs (101 atoms): 1,826 to 1,907 s each on 4 vCPUs (AMD EPYC).", "r²SCAN relaxation of the glass in our DFT code, 6 runs (101 atoms): 114 to 884 s each on 16 vCPUs (AMD EPYC, Intel Xeon).", "levels of the glass in our DFT code, once with HSE06 and twice with dielectric-dependent PBE0, 6 runs (101 atoms): 288 to 979 s each on 16 vCPUs (AMD EPYC, Intel Xeon).", "melt and quench of the insulator on the channel with PET-MAD, 10 runs (278 atoms): 1,126 to 1,823 s each on 16 vCPUs (AMD EPYC, Intel Xeon).", "r²SCAN relaxation of the stack in our DFT code, 10 runs (368 atoms): 486 to 1,541 s each on 16 vCPUs (Intel Xeon)."]}